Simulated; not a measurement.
{"formula": "Ca2FeIr2", "space_group": "Immm", "property": "altermagnetism and spin splitting", "method": {"name": "r²SCAN", "program": "dft", "known_error": "Its classing of a given order agreed with a second analysis for all 137 antiferromagnets in our tests, so it is as sure as the calculated order and structure."}, "notes": ["The values leave out spin–orbit coupling.", "The remaining notes are on the crystal's structure and ground state.", "r²SCAN puts the magnetic metals Cr, Fe and Co too low in energy beside many of their compounds, so one that has been made can seem unstable, most of all where that element is among its competing phases.", "r²SCAN can give a metal moments that are too large, or that the real one lacks, and can choose the wrong order."], "values": {"is_altermagnet": false, "largest_spin_moment_within_a_sphere_μB": 2.96}, "structure": {"cell": {"a": 4.151, "b": 5.33, "c": 9.101}, "sites": [["Ca", "4i", 0, 0, 0.2978], ["Fe", "2b", 0, 0.5, 0.5], ["Ir", "4g", 0, 0.2629, 0]], "relaxed_in": "r²SCAN", "starting_structure": "a calculated one from the Alexandria database"}, "ground_state": {"method": "r²SCAN", "program": "dft", "energy_above_hull_meV_per_atom": 11, "magnetic_order": "antiferromagnetic"}, "notes_on_the_results": {"notes": ["In the calculated order, spins are opposed in all of the Fe–Fe pairs at 4.15 Å and in all at 5.33 Å. The real crystal's pattern can be another.", "It isn't an altermagnet, since a translation takes one spin's atoms to the other's, which makes the two spins' bands the same at every k-point. None of the orders that were searched is one."]}}